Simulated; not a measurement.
{"formula": "RbNdS2", "space_group": "R-3m", "property": "dielectric response", "method": {"name": "r²SCAN perturbation theory for the field, and r²SCAN+rVV10 finite displacements for the vibrations, at 0 K", "program": "our DFT code", "known_error": "In our tests against measurements, in r²SCAN, electronic permittivities of main-group and closed-shell compounds were typically 4% too high (65 crystals), and static ones under 20 were 4% off (85, mostly measured at room temperature), but no tested crystal had 4f in the core without being an oxide."}, "notes": ["The indices and the reflectance, at normal incidence, hold well below the gap and above the vibrations, and the polarisability is by Clausius and Mossotti's relation. A single permittivity is a mean over directions, and the single index and the reflectance follow from the mean electronic permittivity. The principal indices are listed lowest first, and the birefringence is their spread.", "Tensors have x along a and y in the plane of a and b, and a Born tensor is that of the atom at its site's listed position, with a row for each direction of the field.", "The listed frequencies are harmonic, at Γ and transverse, with each degenerate set given once. Stability away from Γ wasn't calculated.", "The remaining notes are on the crystal's structure and ground state.", "Nd is calculated as trivalent, with its 4f electrons held in the core, so their moment and levels are left out. Its PAW file is pslibrary's, regenerated with an added f projector that was set by agreement with VASP.", "The gap in r²SCAN+rVV10 is usually too narrow, but the 4f levels that are left out, above all Pr's and Tb's, can really lie inside a wide gap, and make the real one narrower still."], "structure": {"cell": {"a": 4.193, "c": 22.887}, "sites": [["Rb", "3a", 0, 0, 0], ["Nd", "3b", 0, 0, 0.5], ["S", "6c", 0, 0, 0.2334]], "relaxed_in": "r²SCAN+rVV10", "starting_structure": "a measured one from the Crystallography Open Database"}, "values": {"static_permittivity": 11.9, "electronic_permittivity": 4.54, "ionic_permittivity": 7.36, "refractive_index": 2.13, "principal_refractive_indices": [1.959, 2.212, 2.212], "birefringence": 0.253, "reflectance_below_the_gap": 0.131, "electronic_polarisability_Å3_per_formula_unit": 15.0, "static_permittivity_tensor": [[14.2, 0, 0], [0, 14.2, 0], [0, 0, 7.36]], "electronic_permittivity_tensor": [[4.89, 0, 0], [0, 4.89, 0], [0, 0, 3.84]], "born_charges_e": [{"site": "Rb", "mean": 1.28, "tensor": [[1.03, 0, 0], [0, 1.03, 0], [0, 0, 1.77]]}, {"site": "Nd", "mean": 3.66, "tensor": [[4.48, 0, 0], [0, 4.48, 0], [0, 0, 2.04]]}, {"site": "S", "mean": -2.47, "tensor": [[-2.75, 0, 0], [0, -2.75, 0], [0, 0, -1.9]]}], "infrared_active_frequencies_cm-1": [74, 122, 169, 229], "permittivity_that_each_adds": [0.02, 0.55, 6.17, 0.62], "other_optical_frequencies_cm-1": [209, 263], "highest_polar_longitudinal_frequency_cm-1": 287}, "ground_state": {"method": "r²SCAN+rVV10", "program": "our DFT code", "energy_above_hull_meV_per_atom": 0, "magnetic_order_without_4f_moments": "none"}, "notes_on_the_results": {"notes": ["Of the 7.36 that the ions add to the mean permittivity, 6.17 comes from the vibration at 169 cm⁻¹ (kinetic energy 76% S and 21% Nd) and 0.62 from that at 229 cm⁻¹ (68% S and 32% Nd). The lowest vibration that adds 0.1 or more is at 122 cm⁻¹ (71% Rb, 19% Nd and 11% S), and adds 0.55. The polar vibrations' mean frequency, weighted by what each adds and taken over inverse squares, is 167 cm⁻¹.", "The lowest optical vibration's kinetic energy is 68% Rb and 30% Nd, and the highest one's 100% S.", "The structure's symmetry forbids piezoelectricity."]}, "run_times": {"this_property": ["Our DFT code, r²SCAN+rVV10 finite-difference Γ-point phonons with their ground state (4 atoms, 196 k-points): 76 s on 16 vCPUs (AMD EPYC).", "Our DFT code, r²SCAN DFPT permittivity and Born charges with their ground state (4 atoms, 196 k-points, 256-point k-mesh for the field's response in a reduced basis, 672-point k-mesh for the sum of the electric susceptibility): 1.9 min on 4 vCPUs (AMD EPYC).", "Together these used 28 vCPU-minutes."]}}